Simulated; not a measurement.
{"formula": "ZnGaAlTe4", "space_group": "I-4", "property": "second-order optical susceptibility", "method": {"name": "r²SCAN perturbation theory to third order, for the electrons at low frequency with the ions held, on the structure from r²SCAN+rVV10", "program": "The DFT code, with our own scripts for the figures over directions", "known_error": "In our tests on CdTe, ZnGeP₂, GaAs and ZnO, whose gaps in r²SCAN are under 1.5 eV, the largest entries were 1.2, 1.2, 1.35 and 3.2 times those measured with infrared light (ZnO's by Zu et al., arXiv:2304.14532), and a smaller entry was far rougher."}, "notes": ["The response has local fields but no excitons, and keeps r²SCAN's own gap, which is about 1.5 eV on its k-mesh, though a mesh can miss the band edges.", "d is half of χ⁽²⁾, in Voigt's notation with x, y and z along a, b and c. Symmetry, and Kleinman's at low frequency, gives the entries that aren't listed, and all change sign in the inverted crystal.", "A powder's d is Kurtz and Perry's root mean square over orientations, which ignores phase matching. The largest d is a size, without its sign.", "The values leave out spin–orbit coupling.", "The remaining notes are on the crystal's structure and ground state.", "The gap in r²SCAN+rVV10 is typically 20 to 30% too narrow, by our tests.", "With spin–orbit coupling a gap in r²SCAN+rVV10 is usually too narrow, so it needn't be nearer the real one than the gap without."], "values": {"powder_d_pm_per_V": 55.9, "largest_d_with_pump_and_harmonic_polarised_alike_pm_per_V": 76.4, "light_polarised_for_that_d": "at θ = 55° from z and φ = −41° from x", "d_pm_per_V": {"d14": 65.6, "d31": -8.26}, "refractive_indices_for_light_polarised": {"across c": 2.848, "along c": 2.87}, "miller_ratio_pm_per_V": 0.153}, "structure": {"cell": {"a": 5.985, "c": 11.837}, "sites": [["Zn", "2a", 0, 0, 0], ["Ga", "2c", 0, 0.5, 0.25], ["Al", "2b", 0, 0, 0.5], ["Te", "8g", 0.2341, 0.263, 0.6328]], "relaxed_in": "r²SCAN+rVV10", "starting_structure": "a calculated one from the Open Quantum Materials Database"}, "ground_state": {"method": "r²SCAN+rVV10", "program": "dft", "energy_above_hull_meV_per_atom": 1, "magnetic_order": "none"}, "notes_on_the_results": {"notes": ["Miller's ratio is the powder's d over the cube of the mean linear susceptibility. The run bounds its own numerical error at 0.03 pm/V in an entry of d."]}, "run_times": {"this_property": ["r²SCAN DFPT Raman tensors and χ⁽²⁾ with their ground state (7 atoms, 4×4×4 k-mesh, 6×6×6 k-mesh for the density and further k-points of its own for the field's response): 1.7 min on 16 vCPUs (AMD EPYC)."]}}